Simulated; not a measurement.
{"formula": "La4Zn3Sb8", "space_group": "I-42m", "property": "orbital make-up of the electronic states", "method": {"name": "r²SCAN+rVV10, with Löwdin's projections of the states", "program": "our DFT code", "known_error": "In our tests on 61 crystals, our DFT code and VASP agreed within 0.05 eV on a centre and 1 point on a share nine times in ten, but another choice of orbitals often changes a share by 10 to 60% of itself, and typically moves a centre by 0.1 eV, or by 0.3 for an early metal's d and 0.7 for a metal's p."}, "notes": ["Our DFT code projects the states on free atoms' orbitals, made orthogonal by Löwdin's method, and our own script averages over energy, so counts and shares are approximate.", "A shell's centre is the mean energy of the middle 80% of its filled states, over all its element's atoms, and its marks are the means around their 10% and 90% points. Its count includes its share of the bonds, so a formally empty shell has one too.", "In our tests against measurement (in arXiv:1505.05245 and arXiv:2007.11150), r²SCAN put the d states of Zn and Cd 1.6 to 3.2 eV too high.", "Energies are from the Fermi level, and states are counted down to −12 eV, or −17 for La 5d, Zn 3d, Sb 5s and Sb 5p. A shell may have gaps between its marks, so its centre is a mean and needn't be a level. Weight in a distant band can pull a mark far out, and the centre too.", "Densities of states are of both spins, and are converged to about 5%, except beside narrow peaks and in dips. Those at the Fermi level are averaged over about 0.1 eV, so beside a steep edge they take in its tail.", "The rest of the states lies in shells that aren't named, such as most elements' outer s, or in no orbital, as between the atoms. Most metals' empty p shells aren't projected on, so their neighbours' counts and shares take in part of that weight.", "The d shell of La is wide enough to take in part of the neighbours' states, so its weight in the filled states and at the Fermi level can be too high.", "The f shell of La is empty in the free atom, so its count is mixed in from other states, and its weight in the filled states and at the Fermi level depends much on the projection.", "These states are calculated without spin–orbit coupling, which would split Sb 5p."], "values": {"filled_shells": {"La 5d": {"electrons_per_atom": 2.2, "centre_eV": -3.14, "lower_mark_eV": null, "upper_mark_eV": -1.1}, "La 4f": {"electrons_per_atom": 0.2, "centre_eV": -1.87, "lower_mark_eV": -5.2, "upper_mark_eV": -0.4}, "Zn 3d": {"electrons_per_atom": 10.0, "centre_eV": -8.27, "lower_mark_eV": -8.5, "upper_mark_eV": -8.0}, "Sb 5s": {"electrons_per_atom": 1.6, "centre_eV": -9.64, "lower_mark_eV": -11.0, "upper_mark_eV": -5.7}, "Sb 5p": {"electrons_per_atom": 3.7, "centre_eV": -2.98, "lower_mark_eV": -5.9, "upper_mark_eV": -1.3}}, "states_at_the_fermi_level_per_eV_per_atom": 0.21, "mean_states_per_eV_per_atom_in_ranges_from_the_fermi_level": {"−1.5 to 0 eV": 0.27, "−0.3 to 0 eV": 0.18, "0 to 0.3 eV": 0.22, "0 to 1.5 eV": 0.68}, "shares_at_the_fermi_level_percent": {"La 5d": 37, "Sb 5p": 34, "La 4f": 9, "Sb 5s": 5, "the rest": 15}, "states_at_the_fermi_level_per_eV_per_atom_of_its_element": {"La 5d": 0.29, "La 4f": 0.069, "Zn 3d": 0.003, "Sb 5s": 0.018, "Sb 5p": 0.13}}, "structure": {"cell": {"a": 6.244, "c": 20.995}, "sites": [["La", "8i", 0.2468, 0.2468, 0.1308], ["Zn", "2a", 0, 0, 0], ["Zn", "4c", 0, 0.5, 0], ["Sb", "4d", 0, 0.5, 0.25], ["Sb", "4e", 0, 0, 0.2507], ["Sb", "8i", 0.2467, 0.2467, 0.4245]], "relaxed_in": "r²SCAN+rVV10", "starting_structure": "a calculated one, made by putting other elements into a structure from the Materials Project or the Crystallography Open Database and relaxing it with the learned potential PET-OMat"}, "ground_state": {"method": "r²SCAN+rVV10", "program": "our DFT code", "energy_above_hull_meV_per_atom": 0, "magnetic_order": "none"}, "notes_on_the_results": {"notes": ["Part of La 5d lies far down, among the s bands, which pull its lower mark down to −8.8 eV, so that isn't given as a value.", "Within 1.5 eV of the Fermi level the density of states, per eV and atom and averaged over about 0.1 eV, is highest (1.79) at the upper end of that range. Within 1.5 eV of the Fermi level it is lowest (0.072) at −0.70 eV."]}, "run_times": {"this_property": ["Our DFT code, r²SCAN+rVV10 single point with density of states (15 atoms, 6×6×6 k-mesh, 11×11×11 k-mesh for the density of states): 95 s on 16 vCPUs (AMD EPYC)."]}}